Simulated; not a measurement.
{"what": "the N 1s and Si 2p XPS lines at a defect", "defect": "interstitial H", "place": "1.5 Å into the 4H-SiC from interface 2, 4H-SiC(11-20) under nitrided SiO₂", "stack": "nitrided SiO₂ on 4H-SiC(11-20)", "series": ["XPS lines: interstitial H in a stack of nitrided SiO₂ on 4H-SiC(11-20), by its depth at interface 2, 4H-SiC(11-20) under nitrided SiO₂"], "model": "The clean cell has 251 atoms and is 10.7 × 10.1 Å in the plane. It repeats 15 Å of 4H-SiC and 12 Å of amorphous SiO₂, with no vacuum. In the plane the 4H-SiC has r²SCAN's lattice constant (a = 3.078 Å). The film is one small, fully bonded network of about 2.3 g/cm³, which stands in for the glass. Each face has seven Si–O and one C–Si bonds to the film, with six threefold N atoms in place of C. The cell is one of 48 networks that were annealed by switching bonds under a model of springs, with four H atoms on chosen sorts of site. The learned potential PET-MAD relaxed the lowest, and r²SCAN chose among eight for a low energy, a clean gap, a small field in the channel and a usual density. The cell was aged until 47 anneals and pushes with PET-MAD proposed nothing that r²SCAN put 0.01 eV lower. r²SCAN then relaxed its atoms and its period. A real interface has many local structures, and this is only one.", "method": "XPS binding energies by ΔSCF in VASP 6.6.1, with plane waves to 420 eV and PAW potentials, in the screened hybrid HSE06, the meta-GGA r²SCAN and the GGA PBEsol, each self-consistent. A binding energy is the total energy with one core electron taken from one atom, less the ground state's, with the atoms held. The valence electrons relax about the hole. The hole is spherical and has no spin, and the other core electrons are frozen, so there are no multiplets, spin–orbit splittings, satellites or widths. The structures were relaxed beforehand in our DFT code's HSE06. The runs have the one k-point (¼, ¼, ¼). The electron leaves the cell, and the hole's periodic images are removed by this study's own solution of Komsa and Pasquarello's model, with the layers' calculated optical permittivities. That leaves a lone hole at its nearest interface, with the thick layer on each side going on for ever, and with any layer of under 8.5 Å between them as it is. No layer has free carriers. The defect has the lowest form that a search found near its site, from starts that were built by rule or proposed by learned potentials. It's named as it was built, and its bonds show what it became. Only a few of the added and near atoms have a hole. Most near ones were picked for a bond to an added atom or for the largest change of their potential in our DFT code, so they aren't typical. Each charge has the spin that a search for lower electronic states found in our DFT code, and keeps it with the hole. Of the charges that stayed at the defect, those given are up to three that HSE06 has lowest as the Fermi level crosses the gap of 4H-SiC, with the one at its top, and the neutral one of a bare O vacancy. None under −4 was tried, and those over +4 only for some impurities and added protons. The defect's own images are removed by that model too, with static permittivities, and its cell is lined up with the clean stack at the far atoms. The PAW files are C, H, N, O and Si_GW. VASP's warning from BRMIX comes once, as a charged cell's run starts from neutral atoms' densities, and is harmless there. Where mixing didn't settle, a run went on by direct minimisation, and any error from FEXCP is that first try's.", "known_errors": "Against measurements, this study's HSE06 values (r²SCAN's at metals) were off on average by 0.32 eV (28.4%) in 55 shifts of atoms at interfaces or defects (with the right sign in 50 of the 51 of 0.3 eV or more), 0.33 eV (12.1%) in 16 shifts between layers (with the right sign in 16 of the 16 of 0.3 eV or more) and 0.42 eV (42% of a typical shift of 1 eV) in 38 lines counted from another element's or from a metal's Fermi level. Our marks are 25% with nine right signs in ten for each of the first two groups, and 0.5 eV for the third. By those, the first misses. Without GeO₂'s values, whose miss led us to change Ge's PAW file, the first group was 0.29 eV (26.6%) off, and the first misses. 49 more measured values have no calculated one. A measured peak's assignment to a bonding is itself often inferred, and some were measured on another shell, as Ga's and Ge's 3d. Of the shifts in the first two groups, Si's 36 were 0.20 eV (10.8%) off. As a test of the frozen core, HSE06's shifts between gas molecules were set against all-electron ΔSCF in PySCF: N 1s was, on average over 5 shifts, 0.07 eV (2%) off; Si 2p was, on average over 5 shifts, 0.26 eV (12%) too large. In r²SCAN, a cell of twice the area moved six shifts in three clean stacks by up to 0.04 eV (4% of a shift of 1 eV), and a 4 × 4 mesh of k-points by up to 0.01. A shift between two layers includes this model's interface dipole. Its error can only be judged from the band offsets, which have the functional's own error too. Over this study's defects the size checks average 0.02, 0.03 and 0.07 eV at charges 0, ±1 and ±2 (about 9, 3 and 6% of the initial-state changes), though far-reaching forms have none. At ±3 and ±4, where few have one, the correction for the defect's images averages 0.4 eV (25%). No higher charge has one, so those are the least sure. ", "conventions": "A shift is positive where the binding energy is higher, and counts from a layer's mean line in the clean stack: Si 2p from that of the 4H-SiC. A mean line is that of the layer's regular inner atoms, with their mean initial state and the mean screening of up to three of them. A shift's initial-state part is that of the core's Kohn–Sham level in the ground state, and its final-state part is the rest, which comes from how the hole is screened. Each binding energy is calculated as a difference from the same line in a gas, and put on an absolute scale by the measured N 1s at 405.56 eV in NH₃ (as given in Huang, J. Chem. Theory Comput., 20, 7990, 2024) and Si 2p at 107.3 eV in SiH₄ (as given in Ozaki, arXiv:1607.05544, 2016). A shift uses no measured value. The valence edge of 4H-SiC is its bulk's, at the layer's middle in the clean stack, in each functional's own bands, and a crystal's includes spin–orbit coupling. Its distance from this cell's last filled level is our DFT code's, with r²SCAN's for PBEsol. A measurement from the Fermi level is higher by that level's height over the edge. An IAO charge is an atom's charge in our DFT code's intrinsic atomic orbitals, in HSE06, without the hole. Atoms keep their numbers in the clean stack. A depth counts from the plane that divides two layers, which an interface's own atoms can lie on either side of. Both interfaces are 4H-SiC(11-20) under nitrided SiO₂. Added atoms follow the last. A change is an atom's binding energy with the defect, less its own in the clean stack. Places in Å count from the defect's centre, with z across the layers. A size check is what a cell of twice the area, relaxed again, would add to a line's initial-state part, going by the potential at that atom in our DFT code's HSE06. The values don't include it.", "mean_lines_of_the_clean_stack": [{"line": "Si 2p", "layer": "4H-SiC", "inner_atoms": 48, "of_which_a_hole_counts_in_the_mean": 1, "shift_eV": "the zero", "Si 2p binding energy from the valence edge of 4H-SiC, eV": {"HSE06": 99.26, "r²SCAN": 99.61, "PBEsol": 99.83}, "standard_deviation_of_their_initial_state_shifts_in_PBEsol_eV": 0.07, "slope_of_the_layer's_initial_state_shifts_along_z_in_PBEsol_eV_per_nm": 0.0, "part of the line that is screening by the other layers, in the continuum model, eV": 0.04}, {"line": "Si 2p", "layer": "amorphous SiO₂", "inner_atoms": 16, "of_which_a_hole_counts_in_the_mean": 3, "shift_eV": {"HSE06": 2.8, "r²SCAN": 2.86, "PBEsol": 2.62}, "Si 2p binding energy from the valence edge of 4H-SiC, eV": {"HSE06": 102.06, "r²SCAN": 102.47, "PBEsol": 102.45}, "standard_deviation_of_their_initial_state_shifts_in_PBEsol_eV": 0.14, "slope_of_the_layer's_initial_state_shifts_along_z_in_PBEsol_eV_per_nm": 0.04, "part of the line that is screening by the other layers, in the continuum model, eV": -0.16}], "the_same_atoms_in_the_clean_stack": [{"atom": "N10", "place": "0.9 Å into the 4H-SiC from interface 2", "bonds_angstrom": {"Si23": 1.746, "Si9": 1.755, "Si3": 1.761}, "bond_angles_degrees": [114, 114, 115], "iao_charge": -1.09, "N 1s binding energy from the valence edge of 4H-SiC, eV": {"HSE06": 395.99, "r²SCAN": 396.37, "PBEsol": 396.7}}, {"atom": "Si53", "place": "5.3 Å into the 4H-SiC from interface 2", "bonds_angstrom": {"C72": 1.882, "C60": 1.884, "C54": 1.89, "C40": 1.9}, "iao_charge": 1.07, "Si 2p shift, eV": {"HSE06": 0.04, "r²SCAN": 0.04, "PBEsol": 0.04}, "parts_of_PBEsol's_shift_eV": {"initial_state": 0.03, "final_state": 0.01}}, {"atom": "Si3", "place": "0.8 Å into the 4H-SiC from interface 2", "bonds_angstrom": {"O213": 1.637, "N4": 1.756, "N10": 1.761, "C22": 1.87}, "iao_charge": 1.47, "Si 2p shift, eV": {"HSE06": 1.22, "r²SCAN": 1.25, "PBEsol": 1.12}, "parts_of_PBEsol's_shift_eV": {"initial_state": 0.61, "final_state": 0.51}}], "with_the_defect": [{"charge": "+1", "net_spin_moment_mu_B": 0, "Fermi levels at which our DFT code's HSE06 has it lowest of the charges that stayed at the defect, in eV over the valence edge of 4H-SiC where that layer comes nearest, in a gap of 3.13 eV": [0.0, 2.07], "place": "1.9 Å into the 4H-SiC from interface 2", "new_bonds_angstrom": {"N10–H252": 1.03}, "atoms_with_a_hole": [{"atom": "N10", "which": "bonded to the added H", "place": "1.1 Å into the 4H-SiC from interface 2", "bonds_angstrom": {"H252": 1.035, "Si23": 1.842, "Si9": 1.851, "Si3": 1.869}, "iao_charge": -0.91, "N 1s binding energy from the valence edge of 4H-SiC, eV": {"HSE06": 398.4, "r²SCAN": 398.76, "PBEsol": 398.91}, "change_eV": {"HSE06": 2.41, "r²SCAN": 2.39, "PBEsol": 2.21}, "parts_of_PBEsol's_change_eV": {"initial_state": 2.13, "final_state": 0.08}, "size_check_eV": -0.03}, {"atom": "Si53", "which": "4.2 Å from the defect's centre", "place": "5.3 Å into the 4H-SiC from interface 2", "bonds_angstrom": {"C72": 1.875, "C60": 1.885, "C54": 1.891, "C40": 1.906}, "iao_charge": 1.07, "Si 2p shift, eV": {"HSE06": 0.45, "r²SCAN": 0.44, "PBEsol": 0.41}, "parts_of_PBEsol's_shift_eV": {"initial_state": 0.4, "final_state": 0.01}, "change_eV": {"HSE06": 0.4, "r²SCAN": 0.4, "PBEsol": 0.37}, "parts_of_PBEsol's_change_eV": {"initial_state": 0.37, "final_state": 0.0}, "size_check_eV": -0.01}, {"atom": "Si3", "which": "2.0 Å from the defect's centre", "place": "0.7 Å into the 4H-SiC from interface 2", "bonds_angstrom": {"O213": 1.615, "N4": 1.722, "C22": 1.859, "N10": 1.869}, "iao_charge": 1.49, "Si 2p shift, eV": {"HSE06": 2.38, "r²SCAN": 2.38, "PBEsol": 2.17}, "parts_of_PBEsol's_shift_eV": {"initial_state": 1.69, "final_state": 0.48}, "change_eV": {"HSE06": 1.16, "r²SCAN": 1.13, "PBEsol": 1.05}, "parts_of_PBEsol's_change_eV": {"initial_state": 1.09, "final_state": -0.04}, "size_check_eV": -0.02}], "near_atoms_angstrom": {"H252": [0.0, 0.0, 0.0], "N10": [0.49, 0.32, -0.86], "Si23": [1.62, 1.12, 0.36], "Si9": [0.65, -1.5, -1.16], "Si3": [-1.16, 1.14, -1.18], "C42": [0.67, 0.45, 1.85], "C22": [-2.06, 0.44, 0.29], "C28": [-0.28, -2.08, 0.33], "Si35": [-1.14, 1.08, 1.86], "Si41": [0.66, -1.46, 1.86], "Si21": [-2.06, -1.48, 0.28], "O213": [-1.71, 0.36, -2.49], "O223": [-0.23, -1.78, -2.49], "N4": [-1.01, 2.85, -1.01], "N16": [2.25, -2.08, -1.02], "C30": [3.33, 0.45, 0.21], "C24": [1.59, 2.97, 0.24], "Si53": [-2.02, -1.46, 3.36]}, "PBEsol's initial-state changes of the near atoms' lines, with no hole, eV": {"N10 1s": 2.13, "Si23 2p": 0.95, "Si9 2p": 1.03, "Si3 2p": 1.09, "C42 1s": 0.71, "C22 1s": 0.74, "C28 1s": 0.72, "Si35 2p": 0.58, "Si41 2p": 0.58, "Si21 2p": 0.59, "O213 1s": 0.88, "O223 1s": 0.86, "N4 1s": 0.69, "N16 1s": 0.66, "C30 1s": 0.56, "C24 1s": 0.59}}, {"charge": "−1", "net_spin_moment_mu_B": 0, "Fermi levels at which our DFT code's HSE06 has it lowest of the charges that stayed at the defect, in eV over the valence edge of 4H-SiC where that layer comes nearest, in a gap of 3.13 eV": [2.08, 3.13], "place": "3.8 Å into the 4H-SiC from interface 2", "new_bonds_angstrom": {"Si35–H252": 1.78, "Si53–H252": 1.76}, "atoms_with_a_hole": [{"atom": "N10", "which": "3.6 Å from the defect's centre", "place": "0.9 Å into the 4H-SiC from interface 2", "bonds_angstrom": {"Si23": 1.751, "Si9": 1.76, "Si3": 1.767}, "bond_angles_degrees": [114, 114, 115], "iao_charge": -1.09, "N 1s binding energy from the valence edge of 4H-SiC, eV": {"HSE06": 395.5, "r²SCAN": 395.88, "PBEsol": 396.25}, "change_eV": {"HSE06": -0.49, "r²SCAN": -0.48, "PBEsol": -0.45}, "parts_of_PBEsol's_change_eV": {"initial_state": -0.44, "final_state": -0.01}, "size_check_eV": 0.02}, {"atom": "Si53", "which": "bonded to the added H", "place": "5.2 Å into the 4H-SiC from interface 2", "bonds_angstrom": {"H252": 1.755, "C60": 1.896, "C54": 1.899, "C40": 1.91, "C72": 1.955}, "iao_charge": 1.06, "Si 2p shift, eV": {"HSE06": -0.58, "r²SCAN": -0.57, "PBEsol": -0.54}, "parts_of_PBEsol's_shift_eV": {"initial_state": -0.48, "final_state": -0.06}, "change_eV": {"HSE06": -0.62, "r²SCAN": -0.61, "PBEsol": -0.58}, "parts_of_PBEsol's_change_eV": {"initial_state": -0.51, "final_state": -0.07}, "size_check_eV": 0.02}, {"atom": "Si3", "which": "3.5 Å from the defect's centre", "place": "0.8 Å into the 4H-SiC from interface 2", "bonds_angstrom": {"O213": 1.641, "N4": 1.758, "N10": 1.767, "C22": 1.847}, "iao_charge": 1.47, "Si 2p shift, eV": {"HSE06": 0.68, "r²SCAN": 0.72, "PBEsol": 0.63}, "parts_of_PBEsol's_shift_eV": {"initial_state": 0.13, "final_state": 0.5}, "change_eV": {"HSE06": -0.53, "r²SCAN": -0.53, "PBEsol": -0.49}, "parts_of_PBEsol's_change_eV": {"initial_state": -0.48, "final_state": -0.01}, "size_check_eV": 0.02}], "near_atoms_angstrom": {"H252": [0.0, 0.0, 0.0], "Si53": [-0.83, -0.62, 1.42], "Si35": [0.02, 1.78, -0.01], "Si41": [1.73, -0.62, -0.01], "Si21": [-0.86, -0.64, -1.51], "C54": [-0.9, 1.27, 1.56], "C28": [0.89, -1.3, -1.56], "C22": [-0.92, 1.26, -1.59], "C60": [0.93, -1.31, 1.55], "C42": [1.85, 1.27, -0.01], "C40": [-1.82, -1.32, -0.05], "Si9": [1.79, -0.57, -2.99], "Si3": [0.11, 1.88, -2.99], "N10": [1.73, 1.19, -2.87], "Si67": [0.02, 1.88, 3.05], "Si49": [-2.65, 1.87, 1.51], "Si73": [1.8, -0.65, 3.04]}, "PBEsol's initial-state changes of the near atoms' lines, with no hole, eV": {"Si53 2p": -0.51, "Si35 2p": -0.51, "Si41 2p": -0.49, "Si21 2p": -0.51, "C54 1s": -0.65, "C28 1s": -0.58, "C22 1s": -0.61, "C60 1s": -0.6, "C42 1s": -0.59, "C40 1s": -0.59, "Si9 2p": -0.48, "Si3 2p": -0.48, "N10 1s": -0.44, "Si67 2p": -0.44, "Si49 2p": -0.44, "Si73 2p": -0.42}}], "agreement_of_the_functionals_on_the_changes": {"margin": 0.1, "all methods": {"on_each_atom's_sign": {"agree": 6, "disagree": 0}, "on_each_pair's_order": {"agree": 13, "disagree": 0, "too_close_to_tell": 2}}, "r²SCAN against HSE06": {"on_each_atom's_sign": {"agree": 6, "disagree": 0}, "on_each_pair's_order": {"agree": 13, "disagree": 0, "too_close_to_tell": 2}, "mean_difference": -0.005, "mean_absolute_difference_as_percent_of_the_mean_size": 1.2, "mean_absolute_difference_in_changes_between_atoms_as_percent_of_their_mean_size": 1.4}, "PBEsol against HSE06": {"on_each_atom's_sign": {"agree": 6, "disagree": 0}, "on_each_pair's_order": {"agree": 13, "disagree": 0, "too_close_to_tell": 2}, "mean_difference": -0.0367, "mean_absolute_difference_as_percent_of_the_mean_size": 8.2, "mean_absolute_difference_in_changes_between_atoms_as_percent_of_their_mean_size": 8.1}}, "median minutes for one hole on 32 CPUs, with each functional starting from the last one's orbitals": {"PBEsol": 2.2, "r²SCAN": 3.1, "HSE06": 12.7}, "run_times": ["single points of the ground state in VASP, in PBEsol, then r²SCAN, then HSE06, 3 runs (251 to 252 atoms): 1,016 to 2,033 s each on 32 vCPUs (AMD EPYC).", "single points with a core hole in VASP, in PBEsol, then r²SCAN, then HSE06, 13 runs (251 to 252 atoms): 816 to 1,581 s each on 32 vCPUs (AMD EPYC, Intel Xeon)."]}